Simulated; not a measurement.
{"formula": "CoRh3Ir4", "space_group": "C2/m", "property": "orbital make-up of the electronic states", "method": {"name": "r²SCAN, with Löwdin's projections of the states", "program": "our DFT code", "known_error": "In our tests on 61 crystals, our DFT code and VASP agreed within 0.05 eV on a centre and 1 point on a share nine times in ten, but another choice of orbitals often changes a share by 10 to 60% of itself, and typically moves a centre by 0.1 eV, or by 0.3 for an early metal's d and 0.7 for a metal's p."}, "notes": ["Our DFT code projects the states on free atoms' orbitals, made orthogonal by Löwdin's method, and our own script averages over energy, so counts and shares are approximate.", "A shell's centre is the mean energy of the middle 80% of its filled states, over all its element's atoms, and its marks are the means around their 10% and 90% points. Its count includes its share of the bonds, so a formally empty shell has one too.", "Energies are from the Fermi level, and states are counted down to −12 eV. A shell may have gaps between its marks, so its centre is a mean and needn't be a level. Weight in a distant band can pull a mark far out, and the centre too.", "Densities of states are of both spins, and are converged to about 5%, except beside narrow peaks and in dips. Those at the Fermi level are averaged over about 0.1 eV, so beside a steep edge they take in its tail.", "The rest of the states lies in shells that aren't named, such as most elements' outer s, or in no orbital, as between the atoms. Most metals' empty p shells aren't projected on, so their neighbours' counts and shares take in part of that weight.", "These states are calculated without spin–orbit coupling, which would split Ir 5d.", "The remaining notes are on the crystal's structure and ground state.", "r²SCAN puts the magnetic metals Cr, Fe and Co too low in energy beside many of their compounds, so one that has been made can seem unstable, most of all where that element is among its competing phases.", "r²SCAN can give a metal moments that are too large, or that the real one lacks, and can choose the wrong order."], "values": {"filled_shells": {"Co 3d": {"electrons_per_atom": 7.6, "centre_eV": -2.84, "lower_mark_eV": -5.1, "upper_mark_eV": -0.7}, "Rh 4d": {"electrons_per_atom": 8.2, "centre_eV": -3.25, "lower_mark_eV": -6.0, "upper_mark_eV": -0.8}, "Ir 5d": {"electrons_per_atom": 7.8, "centre_eV": -3.76, "lower_mark_eV": -6.5, "upper_mark_eV": -0.8}}, "states_at_the_fermi_level_per_eV_per_atom": 1.01, "mean_states_per_eV_per_atom_in_ranges_from_the_fermi_level": {"−1.5 to 0 eV": 1.12, "−0.3 to 0 eV": 0.97, "0 to 0.3 eV": 1.11, "0 to 1.5 eV": 1.06}, "shares_at_the_fermi_level_percent": {"Ir 5d": 46, "Rh 4d": 37, "Co 3d": 12, "the rest": 5}, "states_at_the_fermi_level_per_eV_per_atom_of_its_element": {"Co 3d": 0.99, "Rh 4d": 0.99, "Ir 5d": 0.92}}, "structure": {"cell": {"a": 17.572, "b": 2.691, "c": 4.653, "beta": 94.96}, "sites": [["Co", "2a", 0, 0, 0], ["Rh", "2d", 0, 0.5, 0.5], ["Rh", "4i", 0.2494, 0, 0.7497], ["Ir", "4i", 0.1236, 0, 0.3728], ["Ir", "4i", 0.3775, 0, 0.1233]], "relaxed_in": "r²SCAN", "starting_structure": "a calculated one from the Alexandria database"}, "ground_state": {"method": "r²SCAN", "program": "our DFT code", "energy_above_hull_meV_per_atom": 20, "magnetic_order": "antiferromagnetic"}, "notes_on_the_results": {"notes": ["Within 1.5 eV of the Fermi level the density of states, per eV and atom and averaged over about 0.1 eV, is highest (1.36) at −1.30 eV. Within 1.5 eV of the Fermi level it is lowest (0.37) at the upper end of that range."]}, "run_times": {"this_property": ["Our DFT code, r²SCAN single point with density of states (16 atoms, 676 k-points, 5,000-point k-mesh for the density of states, spin-polarised): 4.8 min on 16 vCPUs (AMD EPYC)."]}}